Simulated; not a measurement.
{"formula": "Y5MgIn6", "space_group": "Immm", "property": "optical response and colour of a metal", "method": {"name": "r²SCAN", "program": "dft", "known_error": "In our tests on 21 metals, its reflectance near 633 nm missed the measured one by 4 percentage points in the median, but by 19 to 28 in copper, TiN and AuAl₂, and in an earlier test by 38 in VN."}, "notes": ["The spectrum is that of independent particles, without local fields or spin–orbit coupling. The free electrons' damping isn't calculated, but taken as 0.1 eV. The transitions between bands are smeared by 0.1 eV, and their lifetimes, which would smooth peaks and dips, are left out.", "A reflectance is a flat surface's at normal incidence, and the colour is that of its mirror reflection in daylight. They and ε are means over polarisations. The film is free-standing and has that mean ε, and the sunlight is AM1.5G. The sphere is far smaller than the wavelength, and a value for a range is a mean over photon energy. The dip is the lowest clear local minimum from 390 to 750 nm, and its place is only rough.", "The lowest plasmon is taken as the first energy at which ε₁ rises through zero with an ε₂ under 2, or under 5 if that zero is sharp. The strongest peak of energy loss can lie far higher. Over 8 eV ε₁ often grazes zero, so the plasmon can be many eV wide, and another zero could have counted. Its energy hasn't been tested against measurement."], "values": {"unscreened_plasma_energy_of_free_electrons_eV": 2.85, "least_unscreened_plasma_energy_over_polarisations_eV": 2.61, "polarisation_of_plasmon_and_onset": "along a", "lowest_plasmon_eV": 12.28, "interband_onset_eV": null, "reflectance_percent": {"450 nm": 57, "550 nm": 56, "633 nm": 53, "650 nm": 53}, "permittivity_at_633_nm": {"ε1": 2.1, "ε2": 21}, "dip_in_reflectance": {"wavelength_nm": 660, "reflectance_percent": 53}, "interband_ε2": {"0.5 eV": 86, "0.75 eV": 48, "1 eV": 30, "1.25 eV": 24, "1.5 eV": 22, "2 eV": 21, "3 eV": 13, "5 eV": 7.0}, "colour_CIELAB": {"L*": 79, "a*": -1, "b*": -1, "C*": 2}, "sunlight_absorbed_by_an_opaque_piece_percent": 41, "daylight_through_a_10_nm_film_percent": 21, "width_of_hyperbolic_range_eV": 0.0, "absorption_of_a_small_sphere_in_water_um2_per_um3": {"400 to 700 nm": 15, "700 to 1350 nm": 6.0}, "mean_interband_ε2_from_800_to_2500_nm": 38}, "structure": {"cell": {"a": 4.822, "b": 8.785, "c": 14.612}, "sites": [["Y", "2a", 0, 0, 0], ["Y", "4i", 0, 0, 0.3449], ["Y", "4j", 0.5, 0, 0.169], ["Mg", "2d", 0.5, 0, 0.5], ["In", "4h", 0, 0.2511, 0.5], ["In", "8l", 0, 0.2496, 0.1677]], "relaxed_in": "r²SCAN", "starting_structure": "a calculated one from the Alexandria database"}, "ground_state": {"method": "r²SCAN", "program": "dft", "energy_above_hull_meV_per_atom": 51, "magnetic_order": "none"}, "notes_on_the_results": {"notes": ["The free electrons' plasma energy is 2.85 eV (3.2 along a, 2.8 along b and 2.6 along c). The plasmon is given for light polarised along a, where the crystal conducts best. That polarisation's ε₁ first rises through zero at 1.18 eV, but with an ε₂ of 23 that is too damped to count as a plasmon. The lowest zero that is sharp, or has little loss, is the plasmon at 12.28 eV.", "For light polarised along a, the ε₂ of the transitions between bands is already over 1 at 0.3 eV, the lowest energy that is looked at, so no onset is given. A clear window, in which it stays under 1 just above the plasmon, is looked for only where the plasmon lies under 5 eV.", "At 633 nm, by axis, ε is 5.4 + 23i along a, −1.3 + 17i along b and 2.1 + 21i along c.", "The absorption of a small sphere of it in water has no strong, clear peak between 0.5 and 5 eV, but rises to 72 μm² per μm³ by 5 eV. The sphere's plasmon needs ε₁ near −3.5 and a small ε₂.", "From 1.18 eV to 2.24 eV, ε₁ is negative for one polarisation and positive for another. But to count as hyperbolic it has to be larger in size than ε₂ in both, and no such range is 0.05 eV wide. Within that stretch it comes nearest at 1.62 eV, where ε is 3.1 + 21i along a, −2.8 + 19i along b and −1.7 + 23i along c.", "The remaining notes are on the crystal's structure and ground state.", "The crystal's relaxation began in space group C2/m with 12 atoms in the primitive cell, and ended within 0.03 Å of the higher symmetry of space group Immm."]}, "run_times": {"this_property": ["r²SCAN single point with independent-particle optics (12 atoms, 200 k-points, 184 bands, k·p interpolation between the k-points): 60 s on 16 vCPUs (Intel Xeon)."]}}